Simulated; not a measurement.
{"material": "amorphous Zn₃₂Al₂₅In₂₅Zr₁₈ oxide", "nominal_atomic_percent": {"Al": 10.29, "In": 10.29, "O": 58.85, "Zn": 13.17, "Zr": 7.41}, "how_its_cells_were_made": "The learned potential PET-MAD-S 1.6 cooled 6 melts of about 99 atoms (starting temperature 3100 to 3700 K) at 69 to 81 K/ps, with its pressure corrected to DFT's, to 45% of their starting temperature, and then to 300 K in a few ps. VASP, in r²SCAN+rVV10 without spin, then relaxed each glass's atoms and volume at 0 K. Springs kept the hot anions from pairing. So fast a quench leaves more disorder than a real glass has, and the composition may really crystallise or unmix.", "cell": "Number 6 of 6. One cell's values scatter about the glass's.", "atoms_in_the_cell": {"Al": 10, "In": 10, "O": 59, "Zn": 13, "Zr": 8}, "structure": {"method": "A learned potential's quench, last relaxed in r²SCAN+rVV10 by our DFT code.", "cubic_cell_side_angstrom": 10.818, "positions_angstrom": {"Al": [[9.17, 4.79, 6.46], [8.09, 0.28, 6.71], [7.28, 9.7, 3.83], [10.11, 1.82, 9.92], [7.39, 8.56, 0.81], [3.58, 1.52, 10.28], [4.82, 1.03, 4.45], [1.85, 0.97, 8.35], [1.72, 1.12, 5.39], [5.67, 5.95, 0.12]], "In": [[3.08, 2.3, 2.5], [2.49, 8.99, 6.33], [10.54, 3.95, 1.76], [7.61, 5.09, 2.33], [6.88, 6.41, 5.21], [5.43, 9.74, 8.85], [8.61, 4.94, 9.73], [9.07, 9.21, 9.18], [5.8, 5.28, 7.94], [9.26, 1.88, 4.07]], "O": [[9.19, 0.31, 10.11], [5.05, 2.12, 5.78], [4.27, 8.82, 10.26], [4.35, 5.88, 9.61], [5.55, 7.04, 6.68], [1.64, 5.53, 6.11], [3.01, 0.82, 4.25], [8.68, 3.3, 2.65], [3.45, 3.11, 0.41], [3.08, 4.05, 3.8], [6.8, 1.49, 0.34], [1.75, 7.91, 10.74], [9.56, 0.57, 2.42], [6.79, 0.08, 7.83], [3.52, 8.63, 2.27], [5.13, 2.22, 3.13], [0.95, 2.59, 3.06], [5.68, 10.37, 4.43], [9.21, 9.76, 7.15], [8.07, 0.3, 4.92], [4.21, 4.59, 6.69], [1.92, 0.11, 6.83], [4.11, 5.96, 1.29], [1.15, 10.08, 1.86], [6.36, 8.06, 4.0], [6.08, 3.29, 8.58], [5.01, 0.96, 9.37], [2.06, 7.64, 7.8], [8.45, 6.14, 3.86], [10.8, 0.85, 5.15], [10.2, 7.33, 9.24], [7.13, 9.02, 9.94], [6.36, 4.44, 0.85], [7.46, 4.94, 6.53], [0.28, 2.38, 0.44], [5.67, 5.37, 3.79], [9.19, 8.44, 0.7], [2.33, 0.16, 9.82], [1.78, 5.09, 8.95], [0.89, 8.65, 4.99], [9.29, 5.5, 0.83], [0.29, 1.68, 8.52], [8.51, 1.83, 7.38], [3.58, 7.64, 4.7], [9.91, 4.7, 8.07], [1.67, 2.72, 6.13], [7.28, 9.81, 2.04], [1.11, 5.34, 0.86], [6.92, 6.04, 9.57], [6.39, 7.16, 1.32], [4.31, 9.52, 7.1], [9.02, 8.85, 4.05], [9.95, 6.42, 6.18], [9.94, 3.55, 5.44], [0.15, 5.31, 3.49], [3.56, 0.71, 1.13], [3.02, 2.31, 8.61], [0.27, 7.71, 2.47], [8.74, 2.93, 9.9]], "Zn": [[1.87, 8.76, 3.27], [5.23, 8.82, 5.57], [8.18, 0.54, 1.11], [2.57, 3.91, 7.53], [0.54, 1.05, 1.79], [3.61, 6.26, 6.01], [9.95, 9.47, 2.29], [5.95, 2.67, 1.48], [3.21, 7.54, 9.31], [10.33, 2.26, 6.89], [4.81, 3.82, 4.78], [10.14, 9.84, 5.43], [4.77, 2.07, 7.61]], "Zr": [[2.81, 9.67, 0.61], [0.02, 7.11, 0.52], [10.19, 7.05, 4.22], [0.53, 6.28, 7.81], [1.3, 4.16, 4.66], [2.82, 4.95, 10.78], [7.14, 1.75, 9.16], [4.75, 7.14, 2.85]]}}, "density": {"method": "The volume that VASP's r²SCAN+rVV10 gave after the learned potential's quench.", "known_error": "It was 4% from the measured density (root mean square) in 45 oxide glasses and dense films.", "g_per_cm3": 5.17}, "thermal_conductivity": {"method": "Calculated by the harmonic theory of Allen and Feldman, in r²SCAN+rVV10 without spin, by our plane-wave PAW DFT code. That relaxed the cell's atoms again at its volume, to 0.003 eV/Å, and found its force constants by perturbation theory, at 500 eV and Γ. They were interpolated to 4×4×4 wavevectors, with the long-ranged forces of the Born charges. A mode's diffusivity sums its couplings to the others by the heat flux, and we gave that sum's delta function a Gaussian's standard deviation of 1.1 meV, which is four spacings of the lower half of the modes. The modes have Bose–Einstein statistics, and the structure is frozen at every temperature. Anharmonicity, the long free paths of sound waves, any electrons' heat and a film's interfaces are left out.", "known_error": "It usually reads low, and it failed its check on films. For about 55 bulk oxide glasses at room temperature, it gave a median 0.8 of the measured value, and 0.65 to 1.1 for eight in ten. About a quarter of those were measured as diffusivities, which we multiplied by our own heat capacities. For 19 oxide and nitride films the median was 0.8 too, but that range was 0.5 to 1.6, and it predicted the changes between one laboratory's films no better than assuming none. In–Zn and In–Ga–Zn oxides read 0.45 to 0.75, and no oxide of Hf or Zr could be checked. Other temperatures are nearly unchecked, and the cold values can be much lower still, as Si₃N₄'s was at 100 K.", "at_300_k_w_per_m_k": 0.821, "along_x_y_and_z_at_300_k_w_per_m_k": [0.798, 0.777, 0.888], "by_temperature_w_per_m_k": {"100 K": 0.439, "150 K": 0.589, "200 K": 0.695, "250 K": 0.769, "300 K": 0.821, "400 K": 0.886, "500 K": 0.921, "600 K": 0.943}}, "dielectric_response": {"method": "Perturbation theory in r²SCAN+rVV10 by our DFT code, on a shifted 2×2×2 mesh, with the ions' part from the harmonic modes at Γ. One soft mode can dominate that part in a cell.", "known_error": "These weren't themselves checked against measurements. In 356 oxide cells both constants were a median 2% above those of a method in VASP, whose static constant erred by about 25% against measured oxides. That one was 1.6 to 1.8 times too high for five of nine films with much La or Zr, and only 0.4 to 0.6 of the four highest measured constants, those of Nb₂O₅, SrTa₂O₆, LaLuO₃ and a bismuth borate.", "electronic_dielectric_constant": 3.85, "static_dielectric_constant": 17.1, "mean_born_charges_e": {"Al": 2.78, "In": 3.24, "O": -2.17, "Zn": 2.09, "Zr": 5.05}}, "run_times": ["r²SCAN+rVV10 relaxation, perturbation theory with a field and Allen–Feldman sums in our DFT code (100 atoms): 611 s on 16 vCPUs (AMD EPYC)."]}